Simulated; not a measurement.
{"formula": "C10H4Br4N2", "space_group": "Cc", "property": "effective masses", "method": {"name": "r²SCAN+rVV10 without spin–orbit coupling or phonons, as the bare bands' conductivity masses, averaged over each edge's carriers at 300 K", "program": "The DFT code and BoltzTraP2 26.3.1"}, "notes": ["A carrier's mass is the harmonic mean over directions.", "The distance to the next band is the least at one k-point, among the states within 0.1 eV of the edge.", "A density-of-states mass gives the effective density of states at 300 K, and can lie under the conductivity mass where a band isn't parabolic.", "Coordinates of k are in the reciprocal axes of the conventional cell.", "The remaining notes are on the crystal's structure and ground state.", "In a crystal of molecules, the gap in r²SCAN+rVV10 was typically 35 to 45% narrower than by G₀W₀ in our tests."], "values": {"electron_mass_mₑ": 5.6, "electron_masses_by_direction_mₑ": {"along b": 3.5, "at 8° from the normal to the ab plane": 5.5, "at 8° from a": 14}, "electron_density_of_states_mass_mₑ": 4.8, "effective_density_of_conduction_states_at_300_K_per_cm3": 2.6e+20, "conduction_bottom_at": "zone-boundary point k = (0, 1, 0)", "distance_to_the_next_conduction_band_eV": 0.06, "hole_mass_mₑ": 11, "hole_masses_by_direction_mₑ": {"at 10° from [10−1]": 5.4, "at 11° from [101]": 16, "along b": 45}, "hole_density_of_states_mass_mₑ": 10, "effective_density_of_valence_states_at_300_K_per_cm3": 8.1e+20, "valence_top_at": "near k = (0.39, 0, −0.57)", "distance_to_the_next_valence_band_eV": 0.0}, "structure": {"cell": {"a": 7.974, "b": 20.339, "c": 8.208, "beta": 116.44}, "sites": [["C", "4a", 0, 0.0086, 0], ["C", "4a", 0.0271, 0.0761, 0.0345], ["C", "4a", 0.1874, 0.0937, 0.1916], ["C", "4a", 0.2186, 0.3125, 0.1539], ["C", "4a", 0.2257, 0.275, 0.4142], ["C", "4a", 0.2637, 0.0185, 0.7509], ["C", "4a", 0.3097, 0.0465, 0.303], ["C", "4a", 0.3393, 0.3259, 0.5164], ["C", "4a", 0.3356, 0.3651, 0.2381], ["C", "4a", 0.3967, 0.3719, 0.4255], ["H", "4a", 0.2155, 0.1455, 0.2244], ["H", "4a", 0.384, 0.3291, 0.6614], ["H", "4a", 0.3809, 0.3982, 0.1624], ["H", "4a", 0.4346, 0.0595, 0.4244], ["N", "4a", 0.1136, 0.0373, 0.6049], ["N", "4a", 0.1647, 0.268, 0.2375], ["Br", "4a", 0.1304, 0.2989, 0.8991], ["Br", "4a", 0.1583, 0.2074, 0.5336], ["Br", "4a", 0.2821, 0.4761, 0.7984], ["Br", "4a", 0.4229, 0.0871, 0.8956]], "relaxed_in": "r²SCAN+rVV10", "starting_structure": "a measured one from the Crystallography Open Database"}, "ground_state": {"method": "r²SCAN+rVV10", "program": "dft", "energy_above_hull_meV_per_atom": 294, "magnetic_order": "none"}, "notes_on_the_results": {"on_the_method": {"known_error": "We have no test on crystals of molecules or on bands as narrow as its electrons' and holes', whose masses depend strongly on the functional, and whose real carriers often hop as small polarons."}}, "run_times": {"this_property": ["r²SCAN+rVV10 single point with band energies, 6 runs (40 atoms, 20 k-points): from 14 s (bands at 1 k-point) to 2.4 min (bands at 320 k-points) on 16 vCPUs, summing to 7.8 min.", "BoltzTraP2, band interpolation and Boltzmann transport (40 atoms, 7 bands, 422 irreducible k-points): 4 s on 4 vCPUs (Intel Xeon).", "Together these used 2.1 vCPU-hours."]}}